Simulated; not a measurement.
{"formula": "Cu7Ag", "space_group": "Cmmm", "property": "surface energy and work function", "of": {"face": "(1 1 0)", "terminations": ["Ag, with Cu at 0.59 Å beneath it as cut", "Cu, with Cu at 0.58 Å, Cu at 1.20 Å and Cu at 1.72 Å beneath it as cut"]}, "method": {"name": "r²SCAN on a slab", "program": "dft", "known_error": "In our r²SCAN tests, work functions were 0.2 eV too low on average and up to 0.7 (37 faces of 16 crystals), and five elements' mean surface energies within 21% of measurement; compounds' are untested."}, "notes": ["The surface stress is rough: in our test on one face of a metal, it went from 0.8 to 1.9 N/m with the mesh and the thickness.", "The cut breaks 38.0 Cu–Cu (2.49 to 2.68 Å) and 28.5 Cu–Ag (2.59 to 2.64 Å) bonds per nm², for the two new faces together.", "The slab's two sides differ, so its energy and stress are their means, and any pair of numbers is in the order of the terminations.", "The slab is bare and stoichiometric. A learned potential (PET-OMat) chose its cut and starting positions, from which r²SCAN relaxed it, with its middle held. A reconstruction may have been missed, and no other thickness was tried."], "values": {"mean_surface_energy_J_per_m2": 1.59, "work_function_eV": [4.04, 4.33], "mean_tensile_surface_stress_averaged_over_directions_N_per_m": 1.6, "outer_atoms_move_out_from_slab_middle_A": [{"Ag": 0.06}, {"Cu": -0.23}]}, "structure": {"cell": {"a": 5.189, "b": 10.359, "c": 3.631}, "sites": [["Cu", "2a", 0, 0, 0], ["Cu", "4i", 0, 0.2456, 0], ["Cu", "8q", 0.2419, 0.1298, 0.5], ["Ag", "2b", 0.5, 0, 0]], "relaxed_in": "r²SCAN", "starting_structure": "a calculated one from the Open Quantum Materials Database", "slab": {"atoms": 24, "thickness_A": 13.9, "surface_cell": {"a": 3.63, "b": 5.79, "gamma": 90.0}}}, "ground_state": {"method": "r²SCAN", "program": "dft", "energy_above_hull_meV_per_atom": 57, "magnetic_order": "none"}, "notes_on_the_results": {"notes": ["Another cut of this face gives 1.59 J/m².", "The remaining notes are on the crystal's structure and ground state.", "Another structure of this formula, one from OQMD in space group Pmmm, lies 6 meV per atom below the crystal."]}, "run_times": {"this_property": ["The learned potential PET-OMat, first guess at the structure, which DFT may not use (8 atoms): 11 s on 4 vCPUs (Intel Xeon).", "The learned potential PET-OMat, screening and relaxations of candidate slabs, 3 runs (at most 112 atoms): from 45 s (1 face) to 2.8 min (13 faces) on 16 vCPUs (AMD EPYC), summing to 4.4 min.", "r²SCAN relaxation in a fixed cell, 5 runs (cell with vacuum): from 31 s (24 atoms, 70 k-points, 3 steps) to 88 s (48 atoms, 40 k-points, 4 steps) on 16 vCPUs (AMD EPYC), summing to 4.0 min.", "r²SCAN single point, 10 runs: from 20 s (8 atoms, 1,984 k-points) to 77 s (48 atoms, 75 k-points, cell with vacuum) on 16 vCPUs (AMD EPYC), summing to 7.5 min.", "Together these used 4.3 vCPU-hours.", "These runs were for 5 cuts of its faces together."]}}